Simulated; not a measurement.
{"formula": "Y4NiGe8", "space_group": "Pmm2", "property": "relaxed structure and formation energy", "method": {"name": "r²SCAN", "program": "dft", "known_error": "On alloys and other crystals with few anions or none in our tests, it missed measured formation enthalpies by 0.05 eV per atom and volumes by 1.5% on average. Its competing phases and elements may have used any of our builds. Put on one zero, their energies agreed within 0.13 meV per atom in nine of ten, but about one magnetic run in fifty ended in another state."}, "notes": ["A learned potential took the relaxation's first steps, and DFT finished it. No distortion of lower symmetry was looked for, except any that an order of spins or orbitals brings, so the crystal may be unstable against one.", "The hull is built from a list of measured and predicted phases of these elements, in the same method. Most of those were relaxed by a learned potential and then loosely by DFT, which in a few left the potential's cell as it was.", "In our tests the cohesive energies of 22 transition metals missed by 0.4 eV per atom on average, and a compound carries its elements' errors in proportion.", "The states at the Fermi level are averaged over about 0.1 eV.", "A label such as Y1 counts that element's sites, in the structure's order.", "The formation energy is relative to hcp Y (ferromagnetic in r²SCAN, unlike the real metal; the moments lower that metal by about 40 meV per Y atom), ferromagnetic fcc Ni and diamond Ge.", "Our list of phases has no other structure of this formula, so none was compared."], "structure": {"cell": {"a": 3.96, "b": 4.056, "c": 16.387}, "sites": [["Y", "1a", 0, 0, 0], ["Y", "1b", 0, 0.5, 0.4991], ["Y", "1c", 0.5, 0, 0.2126], ["Y", "1d", 0.5, 0.5, 0.7112], ["Ni", "1a", 0, 0, 0.791], ["Ge", "1a", 0, 0, 0.3596], ["Ge", "1a", 0, 0, 0.6497], ["Ge", "1b", 0, 0.5, 0.1579], ["Ge", "1b", 0, 0.5, 0.8651], ["Ge", "1c", 0.5, 0, 0.554], ["Ge", "1c", 0.5, 0, 0.8646], ["Ge", "1d", 0.5, 0.5, 0.0609], ["Ge", "1d", 0.5, 0.5, 0.3524]], "relaxed_in": "r²SCAN", "before_relaxation": {"source": "a calculated one from the Alexandria database", "space_group": "Pmm2", "cell": {"a": 3.997, "b": 4.106, "c": 16.245}, "sites": [["Y", "1a", 0, 0, 0], ["Y", "1b", 0, 0.5, 0.4967], ["Y", "1c", 0.5, 0, 0.2082], ["Y", "1d", 0.5, 0.5, 0.7069], ["Ni", "1a", 0, 0, 0.7883], ["Ge", "1a", 0, 0, 0.355], ["Ge", "1a", 0, 0, 0.6447], ["Ge", "1b", 0, 0.5, 0.1588], ["Ge", "1b", 0, 0.5, 0.8629], ["Ge", "1c", 0.5, 0, 0.5446], ["Ge", "1c", 0.5, 0, 0.8632], ["Ge", "1d", 0.5, 0.5, 0.0563], ["Ge", "1d", 0.5, 0.5, 0.3496]]}}, "values": {"formation_energy_eV_per_atom": -0.694, "energy_above_hull_meV_per_atom": 16, "cohesive_energy_eV_per_atom": 4.71, "band_gap_eV": 0.0, "states_at_fermi_level_per_eV_per_atom": 0.31, "unenhanced_sommerfeld_coefficient_mJ_per_K2_per_mol_of_atoms": 0.72, "density_g_per_cm3": 6.28, "volume_Å3_per_atom": 20.25, "magnetic_order": "none", "dimensions_of_bonding": 3, "is_polar": true, "nearest_neighbours_Å": {"Ni–Ge": 2.32, "Ge–Ge": 2.53, "Y–Ge": 2.97}, "neighbours": {"Y1, Y2 and Y3": "10 Ge at 2.97 to 3.29 Å", "Y4": "10 Ge at 3.01 to 3.28 Å and 4 Ni at 3.12 Å", "Ni": "5 Ge (3 at 2.32 and 2 at 2.36 Å) and 4 Y at 3.12 Å", "Ge1 and Ge8": "4 Ge at 2.84 Å and 4 Y at 3.06 to 3.12 Å", "Ge2": "1 Ni at 2.32 Å, 2 Ge at 2.53 Å and 6 Y (4 at 3.01 and 2 at 3.19 Å)", "Ge3, Ge5 and Ge7": "2 Ge at 2.53 to 2.54 Å (103° apart) and 6 Y at 2.97 to 3.29 Å", "Ge4 and Ge6": "2 Ni at 2.32 to 2.36 Å (117 to 118° apart), 4 Ge at 2.83 Å and 4 Y at 2.97 to 3.23 Å"}, "shortest_distances_of_other_pairs_Å": {"Y–Y": 3.96, "Ni–Ni": 3.96}, "lowest_mixture_of_other_formulas": [{"formula": "Y3Ge5", "space_group": "Fdd2", "share_of_atoms": 0.615, "formation_energy_eV_per_atom": -0.774, "structure_is_from": "the Materials Project"}, {"formula": "YNiGe3", "space_group": "Cmmm", "share_of_atoms": 0.385, "formation_energy_eV_per_atom": -0.607, "structure_is_from": "the Materials Project"}], "energy_above_that_mixture_meV_per_atom": 16}, "notes_on_the_results": {"notes": ["The relaxed crystal is itself among the listed phases, one from Alexandria.", "No lower state came from starting with parallel spins."]}, "run_times": {"relaxation_and_ground_state": ["The learned potential PET-OMat, first guess at the structure, which DFT may not use (13 atoms): 9 s on 4 vCPUs (Intel Xeon).", "r²SCAN single point, 5 runs (13 atoms): from 11 s (32 k-points, spin-polarised) to 33 s (324 k-points) on 4 vCPUs, summing to 1.9 min.", "r²SCAN relaxation (13 atoms, 160 k-points, 7 steps): 4 s on one H100 GPU.", "r²SCAN single point with band energies (13 atoms, 160 k-points, bands at 186 k-points): 57 s on 4 vCPUs (Intel Xeon 6975P-C).", "Together these used 12 vCPU-minutes and 4 s of an H100."]}}